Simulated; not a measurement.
{"property": "core-level binding energies and their shifts (XPS)", "surface": "amorphous InGaZnO₄ with 6.9 OH per nm²", "species": "What this step leaves on the surface.", "step": "Later ligand exchange, on amorphous InGaZnO₄ with 6.9 OH per nm²: first AlMe₂Cl monomer binds at O–H and loses Me as CH₄; and in this step the grafted group loses Me as CH₄ to another O–H", "equation": "O–H* + O–AlMeCl* → (O)₂AlCl* + CH₄", "notation": "A star marks what is bound to the surface. The atoms before a grafted atom count the surface's hydrogens that its ligands have taken, and it may be bonded to more. Me is methyl.", "molecules": ["AlMe₂Cl, chlorodimethylaluminium (DMAC)", "CH₄, methane"], "structure_from": "r²SCAN+rVV10 in our DFT code relaxed it, after a search with a learned potential. In that functional the step's energy is +0.06 eV, where a negative one is downhill. That doesn't show that the step occurs, and the product may have lower forms.", "series": ["Core levels after a step on several surfaces: first AlMe₂Cl monomer binds at X–H and loses Me as CH₄; and in this step the grafted group loses Me as CH₄ to another X–H, changing the surface", "Core levels after a step on amorphous InGaZnO₄ with 6.9 OH per nm²: first a precursor of Al binds at O–H and loses Me as CH₄; and in this step the grafted group loses Me as CH₄ to another O–H, changing the rest of the precursor", "Core levels after a step on amorphous InGaZnO₄ with 6.9 OH per nm²: AlMe₂Cl monomer loses one Me after another, the first as it arrives from the gas, changing the number of ligands already lost"], "slab": "The slab was cut from a glass that the learned potential PET-MAD-S 1.6 quenched from the melt, and that r²SCAN+rVV10 relaxed to zero stress. Its lower part is held, and carries three split water molecules. That potential placed the water, and annealed the slab, and r²SCAN+rVV10 then chose among several forms. Here its cell has 55 O, 12 Zn, 12 In, 12 Ga, 12 H, Al and Cl in all, on 1.16 nm², which makes 0.86 of the added species per nm². This is one patch of 1.2 nm² of one glass, whose sites differ from each other and from other patches'. The clean face is metastable, as a rearranged form of a slab of 105 atoms lies about 0.4 eV lower in r²SCAN+rVV10.", "definition": "A binding energy is the energy that takes one electron out of that atom's core shell, with the other electrons relaxed and the nuclei held, as in the main line of an X-ray photoelectron spectrum (XPS). It counts from the clean face's vacuum level, with the substrate's own lines held where they are on the clean face, as spectra are aligned in practice. A measured spectrum counts from the sample's Fermi level, and so lies several eV lower, so it's the distances between the lines here, the substrate's included, that compare with one. A shift is this line less the other, so that a positive one is a higher binding energy. Its initial-state part is the change in the depth of the shell's Kohn–Sham level without a hole, and its final-state part is the rest, which is negative where the hole is better screened. Satellites, multiplets and vibrations are left out.", "method": "Plane-wave PAW DFT in VASP 6.6.1, in r²SCAN, HSE06 and PBEsol, all on that one structure, with a cutoff of 450 eV, real-space projectors, Gaussian smearing of 0.05 eV, the Γ point, and the Coulomb kernel cut off across the vacuum. The PAW files are O, Zn, In_d, Ga_d, H, Al_GW and Cl_GW. Each energy is the difference of two self-consistent total energies, with and without the hole (ΔSCF). The hole is spherical and has no spin, and the rest of the core is frozen. The runs have no spin. The electron leaves the slab. Our own classical correction turns the thin slab, with a hole in every cell, into a thick solid with one hole. It treats the hole as a charge in a layered dielectric (after Komsa and Pasquarello, Phys. Rev. Lett. 110, 095505, 2013), whose permittivity is the slab's own answer to a field in r²SCAN. With a hole the bands' fillings are held, with few or no empty bands, so VASP's warnings of too few bands and of their order are expected. The energy is minimised until a step gains under 3 meV, or for at most 16 steps (twice, if those still gain over 30), in PBEsol from the ground state's orbitals, and then in each other functional from the last one's. That aims at the state which grows out of the ground state, though where the hole pulls an empty level down, electrons can drift into it. Charges are Bader's, from critic2, and count the hole's own. They're only a rough guide to a shift, since a hole makes its atom's basin swell, and the border between two atoms of one element moves easily. So a species' gain of Bader electrons overstates what the hole draws from the slab, most of all where its atom is bonded to the surface. A bond here is a distance within about 0.4 Å of the sum of two covalent radii. For H that is 0.3 Å, so a line's fragment may be named without an H that bridges to the surface.", "scale": "The calculation gives only differences, so each functional is made to match one measured line of each element, which no shift depends on: Al 2p3/2 at 72.7 eV from the Fermi level in aluminium (as given by Preobrajenski et al., 2021), with HSE06 made to match r²SCAN on AlCl3 gas instead; Cl 2p3/2 at 207.39 eV in HCl gas (as given by Beach, 1985); O 1s at 539.9 eV in H2O gas (as given by Ozaki et al., 2016); Ga 2p3/2 at 1116.4 eV from the Fermi level in gallium (as given by the X-Ray Data Booklet), with HSE06 made to match r²SCAN on GaMe3 gas instead; Zn 2p3/2 at 1021.8 eV from the Fermi level in zinc (as given by the X-Ray Data Booklet), with HSE06 made to match r²SCAN on ZnMe2 gas instead; In 3d5/2 at 443.9 eV from the Fermi level in indium (as given by the X-Ray Data Booklet), with HSE06 made to match r²SCAN on InMe3 gas instead. ", "known_errors": "Our lab check was on OH, water and small molecules on oxides, half of them on TiO₂. r²SCAN missed 14 measured shifts between two lines of one element in one sample by 0.30 eV on average, or 11% of their mean size (HSE06 by 0.31 eV and PBEsol by 0.29 eV), and by 1.1 at most, and had the right sign in 14 of the 14 of 0.2 eV or more. It missed 4 distances between lines of unlike elements by 0.34 eV on average, or 0.16% (HSE06 by 0.26 eV and PBEsol by 0.53 eV), and by 0.5 at most. That met our own marks. It had no case like this one, with such a species on this sort of substrate, so these values' errors may be larger. The scale of Al, Ga, Zn and In is set in a metallic crystal, and carries over to other materials less well. On such scales r²SCAN's binding energies of gases were off from measurements by -0.1 to +0.1 eV for Sn, -1.2 to -0.3 eV for Ti, -1.1 to -0.3 eV for Cr, +0.3 to +0.4 eV for Fe and +0.2 to +0.9 eV for Co (at most 0.3%), and no other element was tested. A distance between such a line and another element's has that error too, and shifts between like compounds should be surer. On the molecules by which we chose the PAW files, r²SCAN's shifts differed on average from those of all-electron PySCF, whose whole core relaxes, by 0.15 eV for Al (6%; 6 molecules; 0.09 eV in the final-state part alone), 0.09 eV for Cl (3%; 7 molecules; 0.03 eV in the final-state part alone), 0.03 eV for O (2%; 8 molecules; 0.05 eV in the final-state part alone), 0.04 eV for Ga (2%; 4 molecules; 0.29 eV in the final-state part alone), 0.14 eV for Zn (6%; 3 molecules; 0.29 eV in the final-state part alone) and 0.04 eV for In (2%; 3 molecules; 0.08 eV in the final-state part alone). In tests on a few insulators and semiconductors, a line moved by 0.03 eV on average and 0.16 at most with the holes twice as far apart, at the same coverage (21 holes, in PBEsol); by 0.03 eV on average and 0.10 at most with a thicker slab (9 holes, in PBEsol); by 0.01 eV on average and 0.08 at most with a finer k-mesh (15 holes, in PBEsol); by 0.03 eV on average and 0.13 at most with a cutoff of 600 eV and exact projectors (9 holes, in r²SCAN). Between our thin slabs of one compound, the distance of the substrate's own lines from each other varies by up to about 0.4 eV (0.7 in SrTiO₃). No shift of a surface species from a free molecule was checked against measurements, and such a one also has the error of the face's vacuum level. The lines are for this coverage, and include the field of the species in the other cells. In three PBEsol tests outside metals, a quarter of the coverage moved a line by 0.14 to 0.37 eV, or 14 to 27% of the species' change to the vacuum level. A line also depends on its structure: bonds 0.02 Å shorter moved one molecule's Hf 4f by 0.22 eV.", "not_calculated": "The lines of 5 further sorts of atom in or beside the species.", "substrate": {"about": "Its own lines are of a hole on one atom near the clean slab's middle, which is only 5 Å under its outermost atoms, moved by their initial-state shifts to the mean of that element's atoms there.", "binding_energy_eV": {"In 3d5/2": {"r²SCAN": 448.97, "HSE06": 449.05, "PBEsol": 448.82}, "Ga 2p3/2": {"r²SCAN": 1121.72, "HSE06": 1121.84, "PBEsol": 1121.49}, "Zn 2p3/2": {"r²SCAN": 1025.85, "HSE06": 1025.97, "PBEsol": 1025.75}, "O 1s": {"r²SCAN": 534.55, "HSE06": 534.54, "PBEsol": 534.64}}, "standard_deviation_of_those_atoms'_levels_in_r²SCAN_eV": {"In": 0.35, "Ga": 0.36, "Zn": 0.21, "O": 0.43}, "electronic_permittivity_in_the_slab's_middle_in_r²SCAN": 4.0, "change_of_the_vacuum_level_from_the_clean_face's_in_r²SCAN_eV": 1.0}, "lines": [{"line": "Al 2p3/2", "atom": "Al1", "which_is": "Al in AlCl, bonded to Cl, and to 3 O of the surface", "atoms_like_it_with_itself": 1, "bond_lengths_ang": {"Cl": [2.16], "surface O": [1.73, 1.76, 1.8]}, "height_over_the_clean_face's_outermost_heavy_atom_ang": -0.1, "binding_energy_eV": {"r²SCAN": 78.4, "HSE06": 78.34, "PBEsol": 78.24}, "shifts": [{"from": "free AlMe2Cl's Al bonded to 2 C and Cl", "eV": {"r²SCAN": -2.05, "HSE06": -2.1, "PBEsol": -2.13}, "initial-state_part_in_r²SCAN_eV": -0.92, "final-state_part_in_r²SCAN_eV": -1.13}], "in_r²SCAN": {"bader_charge_without_and_with_the_hole_e": [2.45, 2.83], "species'_gain_of_bader_electrons_with_the_hole": 0.44, "correction_for_the_hole's_images_already_included_eV": 2.81}}, {"line": "Cl 2p3/2", "atom": "Cl2", "which_is": "Cl in AlCl, bonded to Al", "atoms_like_it_with_itself": 1, "bond_lengths_ang": {"Al": [2.16]}, "hydrogen_bonds": ["accepted from O, 2.32 Å from the H"], "height_over_the_clean_face's_outermost_heavy_atom_ang": 0.9, "binding_energy_eV": {"r²SCAN": 203.39, "HSE06": 203.36, "PBEsol": 203.44}, "shifts": [{"from": "free AlMe2Cl's Cl bonded to Al", "eV": {"r²SCAN": -1.97, "HSE06": -1.97, "PBEsol": -1.93}, "initial-state_part_in_r²SCAN_eV": -0.85, "final-state_part_in_r²SCAN_eV": -1.12}], "in_r²SCAN": {"bader_charge_without_and_with_the_hole_e": [-0.81, 0.02], "species'_gain_of_bader_electrons_with_the_hole": 0.17, "correction_for_the_hole's_images_already_included_eV": 2.95}}, {"line": "O 1s", "atom": "O3", "which_is": "surface O bonded to H and In, and to Al of the species", "atoms_like_it_with_itself": 1, "bond_lengths_ang": {"H": [0.96], "In": [2.24], "species Al": [1.76]}, "height_over_the_clean_face's_outermost_heavy_atom_ang": 0.7, "binding_energy_eV": {"r²SCAN": 536.71, "HSE06": 536.66, "PBEsol": 536.73}, "shifts": [{"from": "the substrate's own line", "eV": {"r²SCAN": 2.16, "HSE06": 2.13, "PBEsol": 2.08}, "initial-state_part_in_r²SCAN_eV": 0.35, "final-state_part_in_r²SCAN_eV": 1.81}], "in_r²SCAN": {"bader_charge_without_and_with_the_hole_e": [-1.41, null], "correction_for_the_hole's_images_already_included_eV": 2.9}}, {"line": "Ga 2p3/2", "atom": "Ga4", "which_is": "surface Ga bonded to 4 O", "atoms_like_it_with_itself": 1, "bond_lengths_ang": {"O": [1.84, 1.84, 1.86, 1.87]}, "height_over_the_clean_face's_outermost_heavy_atom_ang": -4.7, "binding_energy_eV": {"r²SCAN": 1121.51, "HSE06": 1121.64, "PBEsol": 1121.33}, "shifts": [{"from": "the substrate's own line", "eV": {"r²SCAN": -0.21, "HSE06": -0.2, "PBEsol": -0.16}, "initial-state_part_in_r²SCAN_eV": -0.31, "final-state_part_in_r²SCAN_eV": 0.1}], "in_r²SCAN": {"bader_charge_without_and_with_the_hole_e": [1.9, 2.28], "correction_for_the_hole's_images_already_included_eV": 2.42}}, {"line": "Zn 2p3/2", "atom": "Zn5", "which_is": "surface Zn bonded to 5 O", "atoms_like_it_with_itself": 1, "bond_lengths_ang": {"O": [1.95, 1.97, 2.03, 2.27, 2.27]}, "height_over_the_clean_face's_outermost_heavy_atom_ang": -3.2, "binding_energy_eV": {"r²SCAN": 1026.06, "HSE06": 1026.18, "PBEsol": 1025.93}, "shifts": [{"from": "the substrate's own line", "eV": {"r²SCAN": 0.21, "HSE06": 0.21, "PBEsol": 0.19}, "initial-state_part_in_r²SCAN_eV": -0.2, "final-state_part_in_r²SCAN_eV": 0.41}], "in_r²SCAN": {"bader_charge_without_and_with_the_hole_e": [1.36, 1.95], "correction_for_the_hole's_images_already_included_eV": 2.5}}, {"line": "In 3d5/2", "atom": "In6", "which_is": "surface In bonded to 5 O", "atoms_like_it_with_itself": 1, "bond_lengths_ang": {"O": [2.08, 2.13, 2.16, 2.25, 2.28]}, "height_over_the_clean_face's_outermost_heavy_atom_ang": -3.8, "binding_energy_eV": {"r²SCAN": 449.2, "HSE06": 449.27, "PBEsol": 449.01}, "shifts": [{"from": "the substrate's own line", "eV": {"r²SCAN": 0.22, "HSE06": 0.22, "PBEsol": 0.18}, "initial-state_part_in_r²SCAN_eV": 0.19, "final-state_part_in_r²SCAN_eV": 0.03}], "in_r²SCAN": {"bader_charge_without_and_with_the_hole_e": [1.9, 2.3], "correction_for_the_hole's_images_already_included_eV": 2.47}}], "agreement_of_the_functionals": {"shifts_whose_sign_they_agree_on": 6, "shifts_whose_sign_they_disagree_on": 0, "their_mean_span": "0.05 eV, or 5% of the shifts' mean size"}, "clean_face's_top_atoms'_binding_energies_in_r²SCAN_eV": ["O bonded to H, Ga and In, 2.7 Å deep: 535.99", "O bonded to H, Ga and In, 0.3 Å deep: 537.20", "Ga bonded to 4 O, 2.0 Å deep: 1121.90", "Ga bonded to 4 O, 2.5 Å deep: 1122.23", "Zn bonded to 4 O, 1.8 Å deep: 1026.25", "In bonded to 5 O, 1.4 Å deep: 449.67", "O bonded to H and Ga, 0.0 Å deep: 536.09", "O bonded to H and Ga, 0.4 Å deep: 536.46", "O bonded to H and 2 Zn, 1.8 Å deep: 536.45", "O bonded to H, In and Zn, 0.5 Å deep: 535.83", "Ga bonded to 5 O, 1.8 Å deep: 1122.26"], "structure": {"about": "In Å, with z along the outward normal. The atoms with lines are numbered, and the rest of the species and the slab's nearest atoms follow.", "cell_ang": [[10.829, 0.0, 0.0], [0.318, 10.751, 0.0], [0.0, 0.0, 23.0]], "atoms": ["Al1 0.00 0.00 0.00", "Cl2 1.41 -1.36 0.92", "O3 0.27 1.58 0.73", "Ga4 2.34 0.76 -4.66", "Zn5 3.15 -2.59 -3.10", "In6 -0.81 1.77 -3.77", "H -0.40 2.17 1.10", "O -1.55 -0.77 -0.11", "O 0.59 0.52 -1.62", "O 3.04 0.48 -6.35", "O 3.74 1.25 -3.57", "O 0.86 1.84 -5.02", "O 1.91 -0.97 -4.10", "O 5.07 -2.87 -3.27", "O 1.59 -2.75 -1.91", "O 2.38 -3.79 -4.54", "O -2.00 1.74 -2.01", "O -2.59 2.88 -4.28", "In 1.17 2.51 -1.10", "O 0.28 3.50 -2.83", "O 4.10 -1.66 -1.25", "O -1.48 -0.08 -4.92", "H 1.83 -2.62 -0.98", "O 0.13 4.16 -0.27", "Zn 0.69 -1.14 -2.59", "H 0.66 -3.91 -2.41", "Zn 1.46 -2.23 -5.50", "Zn -2.45 -0.08 -1.67", "H 3.86 -0.89 -0.73", "Ga 5.81 -1.92 -1.85"]}, "run_times": ["the ground state of a slab in VASP, in PBEsol and then r²SCAN and then HSE06, with its answer to a field (105 atoms): 1,274 s on 16 vCPUs (Intel Xeon).", "a core hole of a slab in VASP, in PBEsol and then r²SCAN and then HSE06, 6 runs (105 atoms): 925 to 1,505 s each on 16 vCPUs (AMD EPYC, Intel Xeon)."]}